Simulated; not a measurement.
{"formula": "Zr6SnSb2", "space_group": "P-62m", "property": "Mössbauer parameters", "of": {"nucleus": "119Sn"}, "method": {"name": "r²SCAN", "program": "dft", "known_error": "In our tests its isomer shifts missed 27 measured ones by 0.12 mm/s on average, and its splittings were typically a quarter off, and too large for tin(II)."}, "notes": ["The parameters are for atoms at rest. Velocities are for the γ ray of 23.87 keV. The splitting has the sign of eQVzz, for the excited level's tabulated quadrupole moment Q of −132 mb (Stone, IAEA, INDC(NDS)-0833, 2021).", "The isomer shift is against CaSnO₃ or SnO₂, from the density at the nucleus by a straight line that is fitted to the measured shifts of 27 sites. How well it ranks similar crystals hasn't been tested.", "Spin–orbit coupling is left out, which can move the gradients at and beside Sn and Sb. In our tests it moved some heavy elements' by next to nothing, and Bi's in Bi₂Se₃ by over half."], "structure": {"cell": {"a": 7.681, "c": 4.041}, "sites": [["Zr", "3f", 0.407, 0, 0], ["Zr", "3g", 0.7441, 0, 0.5], ["Sn", "1a", 0, 0, 0], ["Sb", "2d", "1/3", "2/3", 0.5]], "relaxed_in": "r²SCAN", "starting_structure": "a calculated one from the Open Quantum Materials Database"}, "values": {"sites": {"Sn": {"isomer_shift_mm_per_s": 1.73, "quadrupole_splitting_mm_per_s": 0.85, "Vzz_1e21_V_per_m2": -10.3, "asymmetry": 0, "Vzz_axis": "along c"}}}, "ground_state": {"method": "r²SCAN", "program": "dft", "energy_above_hull_meV_per_atom": 23, "magnetic_order": "none"}, "notes_on_the_results": {"notes": ["By Löwdin's projections, Sn's valence shell holds 1.28 s and 3.22 p electrons, of which the p orbital along the axis of Vzz holds 1.06 electrons, and the two across it 1.08 each on average. These counts move charge from anions to cations, so they compare only between sites with like neighbours, and to about 0.03 electron. In our tests an imbalance of under 0.2 electron followed the gradient poorly. In a few test crystals an s electron was worth about +3.6 mm/s of shift, and a p electron −0.4."]}, "run_times": {"this_property": ["r²SCAN single point with electric field gradients (9 atoms, 2,420 k-points): 20 s on 16 vCPUs (AMD EPYC).", "r²SCAN single point with electric field gradients (9 atoms, 1,296 k-points): 44 s on 4 vCPUs (AMD EPYC).", "r²SCAN single point (9 atoms, 588 k-points): 31 s on 4 vCPUs (AMD EPYC).", "Together these used 10 vCPU-minutes."]}}